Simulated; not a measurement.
{"property": "adsorption energy beyond DFT", "adsorbate": "TiCl4", "adsorbate_name": "titanium tetrachloride", "adsorbate_formula": "Cl4Ti", "surface": "bare Pd(111)", "series": ["Adsorption of compounds of Ti on bare Pd(111), changing the ligands", "Adsorption of the compounds MCl4 on bare Pd(111), changing the central atom M", "Adsorption of TiCl4 on the close-packed faces of bare metals, changing the metal"], "definition": "The energy of the slab with one adsorbate, less those of the relaxed clean slab and the free adsorbate, so that a negative one means binding. It has no zero-point, thermal or spin–orbit term.", "slab": "The slab was cut from the bulk crystal, with 4 atomic layers. The lowest 2 are held at the bulk's places. Its cell has 64 Pd, and one adsorbate on one side, which is 0.95 per nm².", "structures": "A value beyond DFT is from single points in our DFT code on r²SCAN+rVV10's lattice and structures, and not at its own minimum. The structure with the adsorbate is the lowest found in which it stays whole, from poses that learned potentials proposed. Its Ti is bonded to 3 Pd of the surface; 4 of its Cl are each bonded to 1 Pd of the surface.", "methods": {"RPA": "Exact exchange and the RPA's correlation on PBEsol's orbitals, with PAW, cutoffs of 570 eV for the orbitals and 200 eV for the response, and our DFT code's own corrections for that cutoff and for the mesh. It takes the whole slab, without spin, in a cell 22 Å high, with a shifted 2×2 mesh, and the free adsorbate in a box. The slab has Fermi–Dirac smearing of 0.1 eV.", "the functionals": "Plane-wave PAW DFT in our DFT code, with a dipole correction and Gaussian smearing of 0.2 eV, extrapolated to none. r²SCAN+rVV10 relaxed the slabs at a cutoff of 570 eV with a shifted 2×2 mesh, and their energies are single points with a shifted 3×3 mesh. rev-vdW-DF2 and vdW-DF2 each relaxed the lowest structure and its references again, with no search of its own (so a looser form may be lower in it) and with the slab scaled to its own lattice, at 510 eV (570 for vdW-DF2). VASP 6.6.1 repeated the main single points at 600 eV, from two starts of the spins and with a free moment. Its slabs had real-space projectors, and each of their starts began with a rough run in RPBE. In at least one of VASP's single points the second start didn't finish, so the first was taken. The free adsorbate is in a box, at Γ with 0.01 eV of smearing. Our DFT code's cutoffs are the middle of a smooth edge, and its single points have its search for lower electronic states. The slab's runs have no spin, though r²SCAN+rVV10 would lower the clean one's free energy at this smearing by 0.43 eV by making it magnetic, which is probably an artefact."}, "known_errors": {"beyond DFT": "This sort of face and adsorbate is unchecked against measurements. Against 16 measured energies of NH₃ and small organic molecules on Cu, Ag, Au and Pt, RPA erred by 0.12 eV (18%) on average, and missed our marks for changes between like cases; r²SCAN+rVV10 erred by 0.22 eV (31%) in the same cases. In tests of convergence alone, a finer mesh or a higher response cutoff moved the RPA by 0.01 eV (1%) on average.", "the functionals": "Against 16 measured energies of NH₃ and small organic molecules on Cu, Ag, Au and Pt, r²SCAN+rVV10 failed our check. It missed them by 0.22 eV on average (31% of their mean), always binding too strongly, and changes between like cases by 0.22 eV (42%). The other methods' errors in the energies were 11% in rev-vdW-DF2, 34% in vdW-DF2 and 55% in RPBE (4 cases). None of those adsorbates had Cl or Ti. Against the RPA on its own structures, on Cu, Ru, Mo and TiN, r²SCAN+rVV10 bound molecules more strongly by 0.42 eV on average (44%, in 38 cases), and atoms and radicals by 0.45 eV (12%, in 17). rev-vdW-DF2 did so by 21% and 13%. In 70 random cases, two searches that were at least as thorough as this one differed by over 0.05 eV in five (by up to 1.2 eV, or about 50%), and in a sixth only one of them found a minimum with the molecule whole. So a lower structure is missed in a few per cent or more. In 25 cases, 1.3 to 2 times the area moved the energy by 0.02 eV on average (1%), and 0.19 at most. On ten metallic faces two more held layers moved CO's and O's energies by 0.06 eV on average (2%), and by 0.13 at most."}, "adsorption_energy_eV": {"RPA": -1.9, "r²SCAN+rVV10": -2.22, "rev-vdW-DF2": -1.68, "vdW-DF2": -0.81}, "agreement": "All the methods agree on the sign.", "structure": {"about": "In Å, from the slab's nearest atom, with z along the outward normal.", "cell_ang": [[11.004, 0.0, 0.0], [-5.502, 9.529, 0.0], [0.0, 0.0, 28.0]], "adsorbate": ["Ti 0.50 -0.57 2.14", "Cl -1.54 -1.70 2.55", "Cl 2.49 0.58 2.60", "Cl 1.61 -2.61 2.63", "Cl -0.70 1.52 2.51"], "nearest_atoms_of_the_slab": ["Pd 0.00 0.00 0.00", "Pd 1.41 -2.43 0.22", "Pd -1.38 -2.43 0.21", "Pd 2.80 0.00 0.22", "Pd -1.34 2.34 0.25", "Pd -2.76 -0.02 0.12", "Pd 1.43 2.40 0.12", "Pd 4.18 2.38 0.12", "Pd 2.80 -4.81 0.13", "Pd 4.18 -2.42 0.13", "Pd -4.12 -2.41 0.12", "Pd 0.04 -4.82 0.13"]}, "run_times": ["the RPA on PBEsol's orbitals, in our DFT code, 2 runs (64 to 69 atoms): 183 to 189 s each on one H100.", "the RPA on PBEsol's orbitals, for the free adsorbate, in our DFT code (5 atoms): 21 s on one H200."]}